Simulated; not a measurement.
{"title": "Selective deposition: H₂ [hydrogen] on what Ru(cymene)(chd) [(1,3-cyclohexadiene)(p-cymene)ruthenium] leaves on amorphous Si₃N₄ with 4.3 NH₂ and 4.3 NH per nm²", "notation": "A star marks what is bound to the surface. ·H marks a molecule or ligand that has taken up a hydrogen. cymene is p-cymene and chd is 1,3-cyclohexadiene. ·H₂ marks one that has taken up two. Where an atom is called the face's, it may be the fragment's.", "series": [{"series": "Selective deposition: H₂ [hydrogen] on what Ru(cymene)(chd) [(1,3-cyclohexadiene)(p-cymene)ruthenium] leaves on each surface", "what_changes": "the surface"}, {"series": "Selective deposition: H₂ [hydrogen] on what each precursor leaves on amorphous Si₃N₄ with 4.3 NH₂ and 4.3 NH per nm²", "what_changes": "the precursor"}, {"series": "Selective deposition: each co-reactant on what Ru(cymene)(chd) [(1,3-cyclohexadiene)(p-cymene)ruthenium] leaves on amorphous Si₃N₄ with 4.3 NH₂ and 4.3 NH per nm²", "what_changes": "the co-reactant"}], "method": {"slab": "The slab was cut from a glass that learned NEP potentials quenched from the melt, and that r²SCAN+rVV10 relaxed to zero stress. Its lower part is held, and the cut bonds there are capped with H. The learned PET-MAD-S 1.6 annealed both the glass and the slab's top, and r²SCAN+rVV10 then chose among several forms. It carries the product of the fastest first reaction that was found, N–H* + Ru(cymene)(chd) → N–Ru(cymene)(chd·H)*. For this record DFT relaxed all but the 39 held atoms of the slab's 144 (RuSi₃₁C₁₆H₅₀N₄₆), in a periodic cell of 10.73 by 10.87 Å at 87° (1.16 nm²) that is 27.5 Å high.", "dft": "Plane-wave PAW DFT, with a cutoff of 510 eV (around which the plane waves fade out), the Γ point alone, Gaussian smearing of 0.01 eV and a dipole correction. Each gas is one molecule in a box, at the same cutoff. Structures were converged on r²SCAN+rVV10's own forces, to 0.03 eV/Å unless a doubt says otherwise, by our optimiser, in which a learned potential only chooses the next point. Each energy is then a single point with a search for lower electronic states, magnetic ones included. The values in HSE06-D3(BJ), optB88-vdW, rev-vdW-DF2 and ωB97M-V are such single points on r²SCAN+rVV10's structures, and not those methods' own minima or saddles.", "search_for_poses": "The bound state is the lowest unreacted one that the searches for reactions met, so only places near the reacting sites were tried.", "search_for_reactions": "The sorts of reaction were chosen by rule, from the molecule's groups and the face's sites. Each was searched with the potential PET-MAD (PET-MAD-S 1.6, learned from r²SCAN without spin), with D3(BJ) added, from many docked starts at a few sites of each kind, by climbing from half-made bonds and by driving them. A second search with a learned potential proposed further paths. DFT followed the likeliest paths of the likeliest sorts, going by their tops and by how firmly their products are held. A product is its own path's, where one was joined, and a lower one may lie at another site. A saddle has a negative curvature in DFT, and was followed down on both sides. No barrier was searched for between the gas, the bound state and a path's own start. A lower path, or another reaction altogether, may exist.", "warnings": "The optimiser's points go through the program's interface for dynamics, which can warn of a trajectory's energy whenever the search jumps to an unrelated structure. A real change of electronic state at a given structure shows against its single point, and is then listed as a doubt.", "states": "All of these are r²SCAN+rVV10's, unless a key names another method. An atom's number is its place in the cell, and a bonded neighbour is any atom within about 1.3 times the sum of the covalent radii, which at a saddle can be a mere contact. Energies count from the surface before the step, with any arriving gas far away. An imaginary wavenumber is from DFT's curvature along a direction that the optimiser's model gave, so its size is a lower limit. A slab's gap and edges are those of the whole thin slab at its k-points, surface states and underside included, so they aren't the material's own. Where a molecule has no bound empty level, its LUMO is a state of its box. The dipole is the whole cell's, and is positive where its positive end is on top. Lists of vibrations hold the other atoms still, and so can give a smaller imaginary one. Positions are those of the molecule and the atoms that hold it, with the vacuum along +z."}, "known_errors": ["This method's transition states missed our check against measurements: r²SCAN+rVV10 put 18 of 19, mostly of small molecules on silicon and metals, lower against the gas than experiments do, and was off by 0.38 eV on average (76% of their mean size, or 3.7 decades in a rate at 250 °C), and rev-vdW-DF2 by 0.30 eV (59%). A second check judged r²SCAN+rVV10's mean errors by pass marks that we fixed beforehand. Its measurements are mostly of small molecules, and its desorptions mostly of weakly bound ones, near 200 K. The 55 free-energy barriers to desorption from metals were 22% off, mostly too high, which passes, but is no better than guessing one value for all (rev-vdW-DF2 was 30% off, mostly too low, and misses). Without Au and Ag r²SCAN+rVV10's error is 32%, which would miss. The 31 on bare oxides and graphite were 18% off, which passes (rev-vdW-DF2 was 29% off, and misses). The 20 prefactors of desorption were 1.5 decades off, mostly too high, which only just passes, but is no better than guessing one value for all. The 16 free-energy barriers to a first reaction on metals were 26% off, mostly too low, which misses (rev-vdW-DF2 was 26% off, mostly too low, and misses). The 14 free-energy barriers to a layer's decomposition on metals were 51% off, mostly too high, which misses, and is no better than guessing one value for all (rev-vdW-DF2 was 50% off, and misses). The worst was four times too high, in a perfect layer that left its fragments no free site, and 3 more layers gave no value. The 10 chances that a precursor reacts at a collision were 4.2 decades off, too high in 8, which misses, and is no better than guessing one value for all (rev-vdW-DF2 was 4.0 decades off, too high in 8, and misses). About half of those references are our estimates from the dose that saturates a face, whereas the calculation is for its best site. The 12 chances that H₂ or CH₄ reacts at a collision with a metal were 1.6 decades off, too high in 12, which passes (rev-vdW-DF2 was 1.0 decades off, too high in 10, and passes). The 43 full layers' densities were 27% off, which misses. On metals the outcome was right for 42 of 43 molecules that react on heating, and 18 of 27 that leave whole, which misses. Another 5 of its slowest cases hadn't ended. No rate was checked for a precursor of Mo, Ru or Hf, on a native oxide, or for any precursor on a layer.", "In r²SCAN+rVV10, 39 bound states moved by 0.02 eV on average (1% of the binding), and by 0.2 eV at most. The tops of 34 fastest reactions moved by 0.11 eV (11% of the barrier): four were lower by 0.1 to 0.5 eV, and three were higher, the worst by 0.8 and 1.2 eV. Once a slower reaction's top fell by 0.5 eV, which made it the fastest. Both searches share their potentials and their rules for sites, so they can miss the same path.", "Outside the rates, energies are electronic ones, extrapolated to no smearing, with no zero-point, thermal or entropy terms and no spin–orbit coupling. They hold for this slab and coverage, and the slab's size wasn't varied for this case.", "The face is one ideal slab, without steps, defects or impurities other than any that its description names, and it carries one such molecule in each cell.", "These are calculated steps on ideal slabs, and no forecast of whether or where a film grows, even where the methods agree. A rule that we built on such steps called 22 of 50 published cases of selective deposition rightly (44%), where always saying “no selectivity” gets 25.", "The Si₃N₄ slab isn't in its lowest form. The values here count from the slab as it was prepared, unless they say otherwise."], "doubts": ["This is one patch of 1.2 nm² of one glass, whose sites differ from each other and from other patches'. Its top has tetrahedra that share an edge, which may be unusually reactive."], "binding": {"reference": "The binding counts from another form of the surface, 0.03 eV below the prepared one in r²SCAN+rVV10, which was met in this search, so that the surface's own rearrangement isn't taken for binding. “The surface alone” below is that form, whose levels and dipole can differ from the prepared one's.", "value": {"quantity": "adsorption energy, which is negative where it binds. With its sign turned it's the barrier to desorption, if none lies in the way of adsorption", "eV": {"r²SCAN+rVV10": -0.11, "HSE06-D3(BJ)": -0.14, "optB88-vdW": -0.14, "rev-vdW-DF2": -0.1, "ωB97M-V": -0.14}, "agreement": "The slab's 5 methods with dispersion agree on the sign, and span 0.04 eV, or 36% of r²SCAN+rVV10's value."}, "held_by": "no bond or hydrogen bond, going by distances", "shortest_distances_Å": {"its H to the face's N": 2.53}, "states": {"the surface alone": {"bonded_neighbours_Å": {"N97": "H99 1.01, H98 1.01, Si63 1.72", "H101": "N100 1.01"}, "bader_charges_e": {"N97": -1.58, "H101": 0.37}, "gap_eV": {"r²SCAN+rVV10": 2.39, "HSE06-D3(BJ)": 3.28}, "band_edges_from_the_vacuum_eV": {"r²SCAN+rVV10": {"highest_filled": -4.28, "lowest_empty": -1.89}, "HSE06-D3(BJ)": {"highest_filled": -4.73, "lowest_empty": -1.45}}, "dipole_e_Å": 0.48}, "the free molecule": {"bonded_neighbours_Å": {"H145": "H146 0.74", "H146": "H145 0.74"}, "bader_charges_e": {"H145": 0.0, "H146": 0.0}, "homo_lumo_gap_eV": {"r²SCAN+rVV10": 10.91, "HSE06-D3(BJ)": 11.49}}, "the bound molecule": {"bonded_neighbours_Å": {"N97": "H99 1.01, H98 1.01, Si63 1.73", "H101": "N100 1.01", "H145": "H146 0.75", "H146": "H145 0.75"}, "bader_charges_e": {"N97": -1.57, "H101": 0.37, "H145": 0.06, "H146": -0.08, "sum over the atoms from the gas": -0.01}, "gap_eV": {"r²SCAN+rVV10": 2.38, "HSE06-D3(BJ)": 3.28}, "dipole_e_Å": 0.46}}, "vibrations": {"method": "r²SCAN+rVV10, harmonic, with imaginary wavenumbers written as negative", "moving_atoms": "H2", "zero_point_energy_less_the_reactants_eV": 0.09, "wavenumbers_per_cm": [4259, 492, 442, 272, 205, 139]}, "positions_Å": "Si63 1.46 4.28 12.41; N97 1.61 5.02 13.96; H98 1.33 5.99 14.07; H99 1.33 4.47 14.76; N100 7.00 7.66 14.02; H101 6.29 6.96 14.19; H145 4.08 5.34 14.40; H146 4.80 5.32 14.62"}, "reactions": [{"sort": "displacement of the fragment's cymene", "equation": "Ru(cymene)(chd·H)* + H₂ → Ru(chd·H)(H₂)* + cymene, with the co-reactant's H–H bond parted", "outcome": "All the structures that it had calculated, on any proposed path, were then linked to their near neighbours. The top that is given is the highest structure on the lowest such chain from the whole molecule to a product of this sort, perhaps at another site. That product lies at about -0.5 eV in r²SCAN+rVV10, but the products that are given are the first search's. Any doubts or notes on a saddle or a path are the first search's.", "doubts": ["Its top is the highest structure on the lowest way through all that DFT's search calculated, and may be no true saddle.", "Some of these results are doubtful; see the notes after them."], "reference": "Its energies count from another form of the surface, 0.03 eV below the prepared one in r²SCAN+rVV10.", "values": [{"quantity": "barrier, from the bound molecule to the approximate top", "eV": {"r²SCAN+rVV10": 0.49, "HSE06-D3(BJ)": 0.56, "optB88-vdW": 0.54, "rev-vdW-DF2": 0.55, "ωB97M-V": 0.52}, "agreement": "The slab's 5 methods with dispersion span 0.07 eV, or 14% of r²SCAN+rVV10's value."}, {"quantity": "energy of the approximate top, from the reactants apart", "eV": {"r²SCAN+rVV10": 0.38, "HSE06-D3(BJ)": 0.42, "optB88-vdW": 0.4, "rev-vdW-DF2": 0.45, "ωB97M-V": 0.38}, "agreement": "The slab's 5 methods with dispersion agree on the sign, and span 0.07 eV, or 18% of r²SCAN+rVV10's value."}, {"quantity": "reaction energy with all the products on the surface, from the reactants apart", "eV": {"r²SCAN+rVV10": -0.51, "HSE06-D3(BJ)": -0.54, "optB88-vdW": -0.51, "rev-vdW-DF2": -0.44, "ωB97M-V": -0.51}, "agreement": "The slab's 5 methods with dispersion agree on the sign, and span 0.10 eV, or 20% of r²SCAN+rVV10's value."}, {"quantity": "reaction energy with the by-product in the gas, from the reactants apart", "eV": {"r²SCAN+rVV10": 0.29, "HSE06-D3(BJ)": 0.34, "optB88-vdW": 0.53, "rev-vdW-DF2": 0.3, "ωB97M-V": 0.38}, "agreement": "The slab's 5 methods with dispersion agree on the sign, and span 0.24 eV, or 83% of r²SCAN+rVV10's value."}, {"quantity": "desorption energy of the by-product, which includes the surface's relaxation afterwards, with no barrier searched for", "eV": {"r²SCAN+rVV10": 0.79, "HSE06-D3(BJ)": 0.89, "optB88-vdW": 1.04, "rev-vdW-DF2": 0.74, "ωB97M-V": 0.89}, "agreement": "The slab's 5 methods with dispersion agree on the sign, and span 0.30 eV, or 38% of r²SCAN+rVV10's value."}], "notes": ["Where two minima follow each other on the path, the saddle between them wasn't located. They can differ in conformation or in bonding."], "states": [{"state": "the approximate top", "lengths_Å": {"Ru106–H146": 2.34, "Ru106–C115": 2.17, "Ru106–C116": 2.16, "Ru106–H145": 2.54, "H145–H146": 0.75}, "bonded_neighbours_Å": {"Ru106": "N72 1.96, C134 2.11, C116 2.16, C135 2.16, C115 2.17, C136 2.17", "C115": "H129 1.09, C113 1.44, C116 1.45, Ru106 2.17", "C116": "H130 1.09, C110 1.44, C115 1.45, Ru106 2.16", "H145": "H146 0.75", "H146": "H145 0.75"}, "bader_charges_e": {"Ru106": 0.85, "C115": -0.11, "C116": -0.11, "H145": -0.03, "H146": 0.02}, "gap_eV": {"r²SCAN+rVV10": 2.1, "HSE06-D3(BJ)": 3.14}, "dipole_e_Å": 0.45}, {"state": "the path's end", "is": "a minimum", "energy_eV": -0.51, "lengths_Å": {"Ru106–H146": 1.56, "Ru106–C115": 5.04, "Ru106–C116": 5.99, "Ru106–H145": 1.56, "H145–H146": 1.84}, "bonded_neighbours_Å": {"Ru106": "H146 1.56, H145 1.56, N72 1.91, C136 2.11, C134 2.14, C135 2.19", "C115": "H129 1.09, C116 1.39, C113 1.40", "C116": "H130 1.09, C115 1.39, C110 1.40", "H145": "Ru106 1.56", "H146": "Ru106 1.56"}, "bader_charges_e": {"Ru106": 0.79, "C115": -0.02, "C116": -0.03, "H145": -0.13, "H146": -0.12}, "gap_eV": {"r²SCAN+rVV10": 2.68, "HSE06-D3(BJ)": 3.7}, "dipole_e_Å": 0.45, "other_bonds_since_the_reactants": "Ru106–H138 parted"}, {"state": "the surface after the step", "is": "a minimum", "lengths_Å": {"Ru106–H146": 1.56, "Ru106–H145": 1.56, "H145–H146": 1.83}, "bonded_neighbours_Å": {"Ru106": "H146 1.56, H145 1.56, N72 1.92, C136 2.11, C134 2.13, C135 2.18", "H145": "Ru106 1.56", "H146": "Ru106 1.56"}, "bader_charges_e": {"Ru106": 0.79, "H145": -0.12, "H146": -0.11}, "gap_eV": {"r²SCAN+rVV10": 2.72, "HSE06-D3(BJ)": 3.79}, "band_edges_from_the_vacuum_eV": {"r²SCAN+rVV10": {"highest_filled": -4.47, "lowest_empty": -1.74}, "HSE06-D3(BJ)": {"highest_filled": -5.1, "lowest_empty": -1.31}}, "dipole_e_Å": 0.47, "other_bonds_since_the_reactants": "Ru106–H138 parted"}], "vibrations_at_its_top": {"method": "r²SCAN+rVV10, harmonic, with imaginary wavenumbers written as negative", "moving_atoms": "C6H11", "zero_point_energy_less_the_reactants_eV": 0.13, "wavenumbers_per_cm": [4201, 3212, 3124, 3105, 3073, 3050, 3018, 2989, 2983, 2933, 1498, 1491, 1481, 1455, 1430, 1369, 1345, 1338, 1326, 1257, 1214, 1160, 1142, 1129, 1063, 1057, 1017, 956, 936, 925, 867, 854, 844, 828, 733, 621, 600, 529, 512, 480, 413, 385, 361, 323, 250, 175, 168, 98, 85, 58, -236]}, "positions_Å": {"the approximate top": "N72 0.90 8.74 13.88; Ru106 1.01 8.75 15.84; C107 -2.80 5.03 16.51; C108 -1.43 5.57 16.94; C109 -1.02 4.92 18.26; C110 -1.46 7.08 16.98; C111 -2.09 7.77 17.98; C112 -2.25 9.18 17.94; C113 -1.78 9.92 16.89; C114 -2.00 11.40 16.80; C115 -1.10 9.25 15.81; C116 -0.94 7.82 15.86; H117 -3.57 5.33 17.23; H118 -2.80 3.94 16.46; H119 -3.09 5.41 15.53; H120 -0.70 5.28 16.17; H121 -1.76 5.11 19.04; H122 -0.93 3.84 18.14; H123 -0.06 5.30 18.62; H124 -2.51 7.23 18.82; H125 -2.78 9.68 18.75; H126 -2.51 11.67 15.87; H127 -1.05 11.95 16.80; H128 -2.59 11.77 17.63; H129 -1.15 9.75 14.85; H130 -0.87 7.25 14.93; C134 1.52 10.10 17.39; C135 1.04 8.91 17.99; C136 1.75 7.74 17.61; H145 3.40 8.36 15.10; H146 2.92 7.81 14.88", "the surface after the step": "N72 0.88 8.76 13.86; Ru106 1.10 8.41 15.74; C134 1.97 9.14 17.54; C135 1.66 7.78 17.75; C136 2.18 6.91 16.75; H145 -0.07 7.38 15.63; H146 -0.17 9.03 16.41"}, "notes_on_the_results": {"doubts": ["A stretch of that way, between two like minima, has no located saddle, and a higher one may lie there.", "As the surface before the step was relaxed, Ru106–C131 formed, so it may differ from its description.", "Ru106–C115 parted between intermediate 1 and the path's end, where no saddle was located, so the saddles given are those of other parts of the step.", "In the saddle the molecule comes within 2.8 Å of its periodic image, so the values are those of a crowded layer."]}}, {"sort": "transfer of its hydrogen to the fragment's chd·H", "equation": "Ru(cymene)(chd·H)* + H₂ → RuH(cymene)* + chd·H₂", "reacting_bonds": {"where_the_product's_search_began": "with its hydrogen going to a CH bonded to two C and one Ru", "bonds_to_form": ["H146–C134", "Ru106–H145"], "bonds_to_break": ["H145–H146"], "bonds_free_to_break_or_stay": ["Ru106–C134"]}, "outcome": "No path for this step was found, so the barrier is unknown. The search ended thus: “The search hadn't ended after 540 DFT calculations.” The product is the lowest that a separate search with the potential found, relaxed by DFT. The product has a lower form, which DFT relaxed from another start, and the way to it wasn't calculated.", "doubts": ["Some of these results are doubtful; see the notes after them."], "reference": "Its energies count from another form of the surface, 0.03 eV below the prepared one in r²SCAN+rVV10.", "values": [{"quantity": "reaction energy with the by-product in the gas, from the reactants apart", "eV": {"r²SCAN+rVV10": 1.19, "HSE06-D3(BJ)": 1.13, "optB88-vdW": 1.31, "rev-vdW-DF2": 1.13, "ωB97M-V": 1.14}, "agreement": "The slab's 5 methods with dispersion agree on the sign, and span 0.18 eV, or 15% of r²SCAN+rVV10's value."}, {"quantity": "the same, with the product in its settled form", "eV": {"r²SCAN+rVV10": 0.07, "HSE06-D3(BJ)": 0.05, "optB88-vdW": 0.25, "rev-vdW-DF2": 0.07, "ωB97M-V": -0.11}, "agreement": "The slab's 5 methods with dispersion disagree on the sign, and span 0.36 eV, about a value near zero."}], "states": [{"state": "the surface after the step", "is": "a minimum", "lengths_Å": {"Ru106–H145": 1.54}, "bonded_neighbours_Å": {"Ru106": "H145 1.54, N72 1.90, C116 2.09, C115 2.14, C110 2.14, C113 2.23", "H145": "Ru106 1.54"}, "bader_charges_e": {"Ru106": 0.73, "H145": -0.08}, "gap_eV": {"r²SCAN+rVV10": 2.15, "HSE06-D3(BJ)": 3.35}, "band_edges_from_the_vacuum_eV": {"r²SCAN+rVV10": {"highest_filled": -4.27, "lowest_empty": -2.13}, "HSE06-D3(BJ)": {"highest_filled": -4.97, "lowest_empty": -1.62}}, "dipole_e_Å": 0.39, "other_bonds_since_the_reactants": "Ru106–C110 and Ru106–C113 formed"}, {"state": "the settled product", "bonded_neighbours_Å": {"Ru106": "H145 1.63, N72 1.93, C113 2.14, C110 2.15, C112 2.20, C111 2.20, C116 2.24, C115 2.26", "H145": "Ru106 1.63"}, "bader_charges_e": {"Ru106": 0.82, "H145": -0.28}, "gap_eV": {"r²SCAN+rVV10": 2.21, "HSE06-D3(BJ)": 3.35}, "dipole_e_Å": 0.49}], "notes_on_the_results": {"doubts": ["As the surface before the step was relaxed, Ru106–C131 formed, so it may differ from its description."]}}, {"sort": "scission of its H–H bond across the fragment's bond to the face", "equation": "Ru(cymene)(chd·H)* + H₂ → RuH(cymene)(chd·H)* + H*, with that H on an atom that held the fragment, and then RuC₁₆H₂₄ leaves to the gas", "reacting_bonds": {"where_the_path's_search_began": "with its hydrogen going to an N atom bonded to one Ru and two Si", "bonds_to_form": ["H146–N72", "Ru106–H145"], "bonds_to_break": ["H145–H146"], "bonds_free_to_break_or_stay": ["Ru106–N72"]}, "outcome": "Two saddles were found on the path. DFT relaxed another start at this site to a minimum with the by-product still adsorbed, and that gives the products on the surface. No way to it was joined. The by-product was then taken away and the rest relaxed by DFT, with no saddle for its leaving searched for.", "doubts": ["Some of these results are doubtful; see the notes after them."], "reference": "Its energies count from another form of the surface, 0.03 eV below the prepared one in r²SCAN+rVV10.", "values": [{"quantity": "barrier, from the bound molecule to the highest saddle", "eV": {"r²SCAN+rVV10": 1.01, "HSE06-D3(BJ)": 0.97, "optB88-vdW": 1.18, "rev-vdW-DF2": 1.09, "ωB97M-V": 0.94}, "agreement": "The slab's 5 methods with dispersion span 0.24 eV, or 24% of r²SCAN+rVV10's value."}, {"quantity": "energy of the highest saddle, from the reactants apart", "eV": {"r²SCAN+rVV10": 0.9, "HSE06-D3(BJ)": 0.83, "optB88-vdW": 1.04, "rev-vdW-DF2": 0.98, "ωB97M-V": 0.79}, "agreement": "The slab's 5 methods with dispersion agree on the sign, and span 0.25 eV, or 28% of r²SCAN+rVV10's value."}, {"quantity": "reaction energy with all the products on the surface, from the reactants apart", "eV": {"r²SCAN+rVV10": -1.2, "HSE06-D3(BJ)": -1.25, "optB88-vdW": -0.97, "rev-vdW-DF2": -1.06, "ωB97M-V": -1.5}, "agreement": "The slab's 5 methods with dispersion agree on the sign, and span 0.53 eV, or 44% of r²SCAN+rVV10's value."}, {"quantity": "reaction energy with the by-product in the gas, from the reactants apart", "eV": {"r²SCAN+rVV10": -0.05, "HSE06-D3(BJ)": 0.03, "optB88-vdW": 0.4, "rev-vdW-DF2": -0.05, "ωB97M-V": -0.17}, "agreement": "The slab's 5 methods with dispersion disagree on the sign, and span 0.57 eV, about a value near zero."}, {"quantity": "desorption energy of the by-product, which includes the surface's relaxation afterwards, with no barrier searched for", "eV": {"r²SCAN+rVV10": 1.15, "HSE06-D3(BJ)": 1.28, "optB88-vdW": 1.37, "rev-vdW-DF2": 1.01, "ωB97M-V": 1.33}, "agreement": "The slab's 5 methods with dispersion agree on the sign, and span 0.36 eV, or 31% of r²SCAN+rVV10's value."}], "states": [{"state": "saddle 2", "is": "a saddle", "energy_eV": 0.9, "lengths_Å": {"H146–N72": 1.52, "Ru106–H145": 1.77, "H145–H146": 0.94, "Ru106–N72": 2.2}, "angles_deg": {"H145–H146–N72": 157, "Ru106–N72–H146": 53, "H146–H145–Ru106": 75, "N72–Ru106–H145": 74}, "imaginary_wavenumber_per_cm": 784, "bonded_neighbours_Å": {"N72": "Si69 1.73, Si59 1.74, Ru106 2.20", "Ru106": "H145 1.77, H146 1.78, H90 1.82, C134 2.09, C135 2.13, C136 2.17, C115 2.23, C116 2.29, C133 2.33, N72 2.20", "H145": "H146 0.94, Ru106 1.77", "H146": "H145 0.94, Ru106 1.78"}, "bader_charges_e": {"N72": -2.07, "Ru106": 0.82, "H145": -0.22, "H146": 0.23, "sum over the atoms from the gas": 0.01}, "gap_eV": {"r²SCAN+rVV10": 1.93, "HSE06-D3(BJ)": 3.04}, "dipole_e_Å": 0.62, "other_bonds_since_the_reactants": "H90–Ru106 and Ru106–C133 formed, and Ru106–C131 and Ru106–H138 parted"}, {"state": "the products together on the surface", "bonded_neighbours_Å": {"N72": "H146 1.01, Si69 1.73, Si59 1.74", "Ru106": "H145 1.59, 9 C at 2.10 to 2.30", "H145": "Ru106 1.59", "H146": "N72 1.01"}, "bader_charges_e": {"N72": -2.0, "Ru106": 0.66, "H145": -0.21, "H146": 0.4}, "gap_eV": {"r²SCAN+rVV10": 3.47, "HSE06-D3(BJ)": 4.33}, "dipole_e_Å": 0.58}, {"state": "the product without its by-product", "bonded_neighbours_Å": {"N72": "H146 1.01, Si69 1.74, Si59 1.75", "H146": "N72 1.01"}, "bader_charges_e": {"N72": -1.96, "H146": 0.37}, "gap_eV": {"r²SCAN+rVV10": 3.78, "HSE06-D3(BJ)": 4.43}, "dipole_e_Å": 0.44}], "notes_on_the_results": {"doubts": ["Its by-product was taken away and the rest relaxed. A short scan of any bond that held it met nothing harder than the reaction itself, but no saddle was searched for, so the rate is an upper limit.", "As the surface before the step was relaxed, Ru106–C131 formed, so it may differ from its description."]}}], "rates": {"about": "Rates are by transition-state theory, from each named method's energies on r²SCAN+rVV10's structures, with a value for each temperature. The spread is the range of the methods' logarithms. rev-vdW-DF2 and optB88-vdW are close kin, so their agreement shows little. Gases are ideal, with their translation, rigid rotation, symmetry number and spin. Calculated vibrations are r²SCAN+rVV10's harmonic ones, of the whole molecule and of the surface's light atoms that it engages. A small imaginary one counts as real, and any under 50 cm⁻¹ is raised to that. Estimated vibrations come from a rule of ours, which turns a gas's rigid motions into soft vibrations and is fitted to calculated ones, so their prefactors are only typical ones. On 919 calculated states, most of them outside that fit, it misses the free energy's thermal part by 12% on average (about 13-fold in a rate at 280 °C), and by far more with bulky ligands, so it's shifted to match a like calculated state where there is one. Every site is taken to cover 0.2 nm², to match the calculated one, to ignore its neighbours and to trap each molecule that strikes it while it's empty. Desorption follows from that by detailed balance. “At once” marks a constant over kT/h, about 10¹³ s⁻¹, where this theory fails and no spread is given. A reaction's rate is how fast an unreacted site is converted for good, if that were its only reaction. A product can fall back until its by-product leaves, or until a further step uses it up, which is assumed to take a second. Only the time that a site spends unreacted is counted, so a rate can exceed that step's. The rate includes the wait for a molecule, so it can't exceed the collisions, and methods that all reach that limit may still differ on the barrier. Tunnelling, other conformers and a weakly bound molecule's free gliding are left out, so the spread isn't the whole error. These are single steps on an ideal face, and not rates of growth.", "celsius": [150, 250, 350, 450], "gas_pressure_Pa": 10, "log10_collisions_with_a_site_per_second": [5.3, 5.2, 5.2, 5.1], "the_whole_molecule": {"vibrations": "calculated", "entropy_of_adsorption_J_per_mol_K_at_250_C_and_1_bar": -93, "desorption": {"log10_rate_constant_per_second": {"r²SCAN+rVV10": ["at once", "at once", "at once", "at once"], "rev-vdW-DF2": ["at once", "at once", "at once", "at once"], "optB88-vdW": ["at once", "at once", "at once", "at once"], "HSE06-D3(BJ)": ["at once", "at once", "at once", "at once"], "ωB97M-V": ["at once", "at once", "at once", "at once"]}}, "log10_share_of_sites_taken_if_it_did_not_react": {"r²SCAN+rVV10": [-8.4, -8.5, -8.6, -8.6], "rev-vdW-DF2": [-8.5, -8.5, -8.6, -8.6], "optB88-vdW": [-8.0, -8.2, -8.3, -8.4], "HSE06-D3(BJ)": [-8.1, -8.2, -8.3, -8.4], "ωB97M-V": [-8.0, -8.2, -8.3, -8.3], "spread": [0.5, 0.3, 0.3, 0.3]}}, "reactions": [{"equation": "Ru(cymene)(chd·H)* + H₂ → Ru(chd·H)(H₂)* + cymene, with the co-reactant's H–H bond parted", "note": "An approximate top stands in for its transition state, so its rate is rough.", "vibrations": "calculated and estimated", "over_its_transition_state_from_the_bound_molecule": {"log10_prefactor_per_second_at_250_C": 12.3, "arrhenius_activation_energy_eV_at_250_C": {"r²SCAN+rVV10": 0.53, "rev-vdW-DF2": 0.59, "optB88-vdW": 0.59, "HSE06-D3(BJ)": 0.6, "ωB97M-V": 0.56}, "log10_rate_constant_per_second": {"r²SCAN+rVV10": [6.0, 7.2, 8.0, 8.6], "rev-vdW-DF2": [5.3, 6.6, 7.5, 8.2], "optB88-vdW": [5.4, 6.7, 7.6, 8.3], "HSE06-D3(BJ)": [5.2, 6.6, 7.5, 8.2], "ωB97M-V": [5.7, 6.9, 7.8, 8.4], "spread": [0.8, 0.6, 0.5, 0.4]}}, "log10_reverse_rate_constant_per_second": {"r²SCAN+rVV10": [3.5, 5.6, 7.2, 8.3], "rev-vdW-DF2": [3.6, 5.7, 7.2, 8.3], "optB88-vdW": [3.2, 5.4, 7.0, 8.1], "HSE06-D3(BJ)": [2.6, 5.0, 6.6, 7.8], "ωB97M-V": [3.5, 5.7, 7.2, 8.3], "spread": [1.0, 0.7, 0.6, 0.5]}, "desorption_of_its_by_product": {"log10_rate_constant_per_second": {"r²SCAN+rVV10": [12.3, "at once", "at once", "at once"], "rev-vdW-DF2": ["at once", "at once", "at once", "at once"], "optB88-vdW": [9.4, 11.3, 12.6, "at once"], "HSE06-D3(BJ)": [11.2, 12.8, "at once", "at once"], "ωB97M-V": [11.1, 12.7, "at once", "at once"]}}, "log10_chance_that_a_colliding_molecule_reacts_before_it_leaves": {"r²SCAN+rVV10": [-7.7, -6.5, -5.7, -5.1], "rev-vdW-DF2": [-8.4, -7.1, -6.2, -5.5], "optB88-vdW": [-7.9, -6.7, -5.9, -5.2], "HSE06-D3(BJ)": [-8.1, -6.9, -6.0, -5.3], "ωB97M-V": [-7.6, -6.5, -5.6, -5.1], "spread": [0.8, 0.6, 0.6, 0.4]}, "log10_rate_per_site_per_second_if_it_were_the_only_reaction": {"r²SCAN+rVV10": [-2.4, -1.3, -0.5, 0.0], "rev-vdW-DF2": [-3.2, -1.9, -1.0, -0.4], "optB88-vdW": [-2.7, -1.5, -0.7, -0.1], "HSE06-D3(BJ)": [-2.9, -1.7, -0.8, -0.2], "ωB97M-V": [-2.4, -1.2, -0.5, 0.1], "spread": [0.8, 0.7, 0.5, 0.5]}}, {"equation": "Ru(cymene)(chd·H)* + H₂ → RuH(cymene)* + chd·H₂", "note": "No path was found, so it has no rate."}, {"equation": "Ru(cymene)(chd·H)* + H₂ → RuH(cymene)(chd·H)* + H*, with that H on an atom that held the fragment, and then RuC₁₆H₂₄ leaves to the gas", "vibrations": "calculated", "over_its_transition_state_from_the_bound_molecule": {"log10_prefactor_per_second_at_250_C": 11.1, "log10_rate_constant_per_second": {"r²SCAN+rVV10": [-0.5, 1.8, 3.3, 4.3], "rev-vdW-DF2": [-1.4, 1.0, 2.6, 3.8], "optB88-vdW": [-2.5, 0.1, 1.9, 3.1], "HSE06-D3(BJ)": [0.0, 2.1, 3.6, 4.6], "ωB97M-V": [0.4, 2.4, 3.8, 4.8], "spread": [2.9, 2.3, 1.9, 1.7]}}, "log10_rate_per_site_per_second_if_it_were_the_only_reaction": {"r²SCAN+rVV10": [-8.9, -6.8, -5.3, -4.2], "rev-vdW-DF2": [-9.9, -7.6, -6.0, -4.8], "optB88-vdW": [-10.5, -8.1, -6.4, -5.2], "HSE06-D3(BJ)": [-8.1, -6.1, -4.7, -3.8], "ωB97M-V": [-7.6, -5.7, -4.4, -3.5], "spread": [2.9, 2.4, 2.0, 1.7]}}]}, "notes_on_the_results": {"doubts": ["The fragment is taken as given. By r²SCAN+rVV10 at 250 °C and 10 Pa it forms at 10^-6.7 s⁻¹ for each site, and falls back at 10^7.0 s⁻¹."]}, "run_times": ["r²SCAN+rVV10 relaxation, with the learned potential PET-MAD choosing the steps, 19 runs (105 to 146 atoms): 27 to 431 s each on 16 vCPUs (AMD EPYC, Intel Xeon).", "r²SCAN+rVV10 single point, with a search for lower electronic states, 29 runs (105 to 146 atoms): 48 to 260 s each on 16 vCPUs (AMD EPYC, Intel Xeon).", "r²SCAN+rVV10 relaxation of a molecule in the DFT code, with the learned potential PET-MAD choosing the steps, 3 runs (2 to 24 atoms): 15 to 50 s each on 8 vCPUs (AMD EPYC).", "r²SCAN+rVV10 single point of a molecule in the DFT code, with a search for lower electronic states, 3 runs (2 to 24 atoms): 15 to 77 s each on 8 vCPUs (AMD EPYC).", "search for the step's paths with the learned potential PET-MAD and D3(BJ), 3 runs (146 atoms): 4,635 to 6,698 s each on 16 vCPUs (AMD EPYC).", "first guesses at the step's saddles with the learned potential PET-MAD and D3(BJ), 3 runs (146 atoms): 574 to 737 s each on 16 vCPUs (AMD EPYC).", "searches for saddles and their ends with a learned potential, and not DFT, 9 runs (146 atoms): 9 to 620 s each on one shared H100.", "turning groups about their bonds, with no energies, 3 runs: 3 to 5 s each on 4 vCPUs (AMD EPYC).", "checks of the proposed structures with the learned potential PET-MAD and D3(BJ), 3 runs (146 atoms): 727 to 1,183 s each on 8 vCPUs (AMD EPYC).", "r²SCAN+rVV10 search for saddles and their ends in the DFT code, with the learned potential PET-MAD choosing the steps, 3 runs (146 atoms): 2,151 to 4,104 s each on 32 vCPUs (AMD EPYC, Intel Xeon).", "search for the lowest product with the learned potential PET-MAD and D3(BJ) (146 atoms): 635 s on 16 vCPUs (Intel Xeon).", "r²SCAN+rVV10 search near a path's top in the DFT code, with the learned potential PET-MAD choosing the steps (146 atoms): 1,855 s on 16 vCPUs (Intel Xeon).", "rev-vdW-DF2 single point, with a search for lower electronic states, 8 runs (105 to 146 atoms): 24 to 103 s each on 16 vCPUs (AMD EPYC, Intel Xeon).", "optB88-vdW single point, with a search for lower electronic states, 8 runs (105 to 146 atoms): 24 to 130 s each on 16 vCPUs (AMD EPYC, Intel Xeon).", "HSE06-D3(BJ) single point, with a search for lower electronic states, 8 runs (105 to 146 atoms): 89 to 538 s each on 16 vCPUs (AMD EPYC, Intel Xeon).", "ωB97M-V single point, with a search for lower electronic states, 8 runs (105 to 146 atoms): 223 to 2,632 s each on 16 vCPUs (AMD EPYC, Intel Xeon).", "anneals by molecular dynamics, and relaxations with a learned potential, and not DFT, 3 runs (122 to 146 atoms): 47 to 69 s each on one shared H100.", "rev-vdW-DF2 single point of a molecule in the DFT code, with a search for lower electronic states, 3 runs (2 to 24 atoms): 9 to 36 s each on 8 vCPUs (AMD EPYC).", "optB88-vdW single point of a molecule in the DFT code, with a search for lower electronic states, 3 runs (2 to 24 atoms): 10 to 37 s each on 8 vCPUs (AMD EPYC).", "HSE06-D3(BJ) single point of a molecule in the DFT code, with a search for lower electronic states, 2 runs (2 to 16 atoms): 16 to 50 s each on 8 vCPUs (AMD EPYC, Intel Xeon).", "ωB97M-V single point of a molecule in the DFT code, with a search for lower electronic states, 2 runs (2 to 16 atoms): 22 to 129 s each on 8 vCPUs (AMD EPYC).", "HSE06-D3(BJ) single point of a molecule in the DFT code, with a search for lower electronic states, 2 runs (24 to 41 atoms): 27 to 80 s each on 16 vCPUs (AMD EPYC).", "ωB97M-V single point of a molecule in the DFT code, with a search for lower electronic states, 2 runs (24 to 41 atoms): 157 to 201 s each on 16 vCPUs (AMD EPYC, Intel Xeon).", "rev-vdW-DF2 single points on 5 structures in the DFT code, with a search for lower electronic states (146 atoms): 329 s on 16 vCPUs (Intel Xeon).", "optB88-vdW single points on 5 structures in the DFT code, with a search for lower electronic states (146 atoms): 368 s on 16 vCPUs (Intel Xeon).", "HSE06-D3(BJ) single points on 5 structures in the DFT code, with a search for lower electronic states (146 atoms): 827 s on 16 vCPUs (Intel Xeon).", "ωB97M-V single points on 5 structures in the DFT code, with a search for lower electronic states (146 atoms): 8,798 s on 16 vCPUs (Intel Xeon).", "rev-vdW-DF2 single points on 4 structures in the DFT code, with a search for lower electronic states (146 atoms): 121 s on 16 vCPUs (AMD EPYC).", "optB88-vdW single points on 4 structures in the DFT code, with a search for lower electronic states (146 atoms): 210 s on 16 vCPUs (Intel Xeon).", "HSE06-D3(BJ) single points on 4 structures in the DFT code, with a search for lower electronic states (146 atoms): 846 s on 16 vCPUs (Intel Xeon).", "ωB97M-V single points on 4 structures in the DFT code, with a search for lower electronic states (146 atoms): 4,079 s on 16 vCPUs (Intel Xeon).", "r²SCAN+rVV10 force constants by finite differences in the DFT code, 22 runs (41 to 146 atoms): 67 to 2,928 s each on 16 vCPUs (AMD EPYC, Intel Xeon).", "r²SCAN+rVV10 force constants by finite differences in the DFT code, 2 runs (2 to 16 atoms): 29 to 848 s each on 8 vCPUs (AMD EPYC, Intel Xeon).", "r²SCAN+rVV10 relaxation of a molecule in the DFT code, with the learned potential PET-MAD choosing the steps, 2 runs (41 atoms): 91 to 659 s each on 16 vCPUs (AMD EPYC, Intel Xeon).", "r²SCAN+rVV10 single point of a molecule in the DFT code, with a search for lower electronic states (41 atoms): 46 s on 16 vCPUs (AMD EPYC).", "rev-vdW-DF2 single point of a molecule in the DFT code, with a search for lower electronic states (41 atoms): 26 s on 16 vCPUs (AMD EPYC).", "optB88-vdW single point of a molecule in the DFT code, with a search for lower electronic states (41 atoms): 43 s on 16 vCPUs (AMD EPYC)."]}